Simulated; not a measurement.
{"formula": "Sr2GaSbO6", "space_group": "I4/m", "property": "point defect", "of": {"defect": "Fe on Ga's site"}, "method": {"name": "r²SCAN supercell at one k-point, searched from several starting structures in PBEsol, relaxed in VASP, given its energies by single points in our DFT code, corrected for its size, and set against HSE06's band edges", "program": "VASP 6.6.1 for the supercells' structures, with our DFT code for their energies, our DFT code for the band edges and the permittivity, and pydefect 0.10.1 for the correction", "known_error": "Twenty-nine levels of Ti to Cu, nearly all in tetrahedral semiconductors, were 0.2 eV from measured ones on average, but both in gaps of over 3.5 eV were 0.8 too high; formation energies were 0.5 eV off for Schottky and Frenkel pairs, nearly all in halides, and a like calculation of neutral oxygen vacancies was 0.8 eV off. All those tests but the oxygen vacancies' had VASP's energies for the supercells, and not our DFT code's. The cells weren't relaxed again in our DFT code, which would usually change the energies only slightly. A capture's relaxation and emission peak are more sensitive to that."}, "notes": ["Charges from +3 to −3 were calculated, in a supercell of 60 atoms whose images lie 9.6 Å apart. There, at one mean-value k-point, away from Γ, VASP relaxed 32 defect structures with PBEsol, and then, with r²SCAN, the best at each charge that the defect held. A relaxation stops, often at its first step in the second functional, once it is predicted to gain under 4 meV more in the first or 8 meV in the second, and that gain is counted. One that runs out of steps may have up to 50 meV left. The size correction (after Kumagai and Oba) uses a static permittivity of 17.3 to 17.6 by axis.", "Where Fe has a partly filled d or f shell, its levels are less sure, since r²SCAN misplaces such a shell.", "The remaining notes are on the crystal's structure and ground state.", "The gap in r²SCAN is typically 20 to 30% too narrow, by our tests."], "caution": "Some of these results are doubtful; see the notes after them.", "structure": {"cell": {"a": 5.535, "c": 7.961}, "sites": [["Sr", "4d", 0, 0.5, 0.25], ["Ga", "2a", 0, 0, 0], ["Sb", "2b", 0, 0, 0.5], ["O", "4e", 0, 0, 0.2513], ["O", "8h", 0.2151, 0.2847, 0]], "relaxed_in": "r²SCAN", "starting_structure": "a calculated one from the Materials Project"}, "values": {"host_band_gap_eV": 3.23, "stable_charges": [2, 1, 0], "transition_levels": [{"charges": "+2/+1", "above_valence_band_eV": 0.96, "below_conduction_band_eV": 2.28}, {"charges": "+1/0", "above_valence_band_eV": 1.15, "below_conduction_band_eV": 2.08}], "formation_energy_with_fermi_level_at_valence_band_top_eV": {"+2": -2.07, "+1": -1.11, "0": 0.04, "-1": 3.88}, "formation_energy_with_fermi_level_in_mid_gap_eV": 0.04, "growth_for_these_energies": {"favours_the_defect": "most", "chemical_potentials_from_elements_at_0_K_eV": {"Fe": -3.2, "Ga": -4.03}, "in_equilibrium_with": ["solid Sr₂FeSbO₆ from the Materials Project"]}, "unpaired_electrons": {"+2": 3, "+1": 4, "0": 5}, "capture_of_a_carrier": {"charge_before": 1, "captures": "electron", "zero_phonon_line_eV": 2.08, "relaxation_energy_eV": null, "mean_phonon_energy_meV": null, "huang_rhys_factor": null, "classical_barrier_to_nonradiative_capture_eV": null, "emission_peak_if_radiative_eV": null, "emission_width_at_300_K_eV": null}}, "ground_state": {"method": "r²SCAN", "program": "our DFT code", "energy_above_hull_meV_per_atom": 0, "magnetic_order": "none"}, "notes_on_the_results": {"notes": ["Aligned by the mean electrostatic potential, HSE06's valence-band top lies 0.84 eV below r²SCAN's, and its conduction-band bottom 0.22 eV above r²SCAN's, whose gap is 2.18 eV with the supercell's settings. These values leave out spin–orbit coupling, which hardly changes the ground state's gap. Unless it is said below, a deep level stays put while those edges move, so its depth changes by that edge's shift.", "The formation energies and levels are from single points in our DFT code with r²SCAN, at the same k-point, on the structures that VASP relaxed: the perfect cell's and the defect's at charges of +3, +2, +1, 0 and −1. The elements' energies are our DFT code's too, as the chemical potentials are. The structures, the spins, the orbitals that decide which states count and the relaxation that follows a capture are VASP's. So are r²SCAN's own gap and band edges above. Any other structure's energy is VASP's, plus the two codes' difference at the nearest of those charges.", "At a charge of 0, with five unpaired electrons and 84% of the atoms' spin on one Fe, it has 6 O at 1.99 to 2.02 Å, where Ga had 6 O at 1.98 to 2.00 Å. At a charge of +1, with four unpaired electrons and 87% of the atoms' spin on one Fe, it has 6 O at 1.89 to 2.05 Å, where Ga had 6 O at 1.98 to 2.00 Å. At a charge of +2, with three unpaired electrons and 87% of the atoms' spin on one Fe, it has 6 O at 1.88 to 1.91 Å, where Ga had 6 O at 1.98 to 2.00 Å.", "At a charge of +1 the defect can capture an electron from the conduction-band bottom, which frees 2.08 eV. The energy that the atoms then give to phonons is too sensitive to the small forces that were left on the initial structure, so it isn't given, and nor is what follows from it. Any error in HSE06's gap passes into these energies. Transitions within Fe's own d or f shells weren't calculated.", "With the Fermi level at the valence-band top, the formation energy is −0.34 eV at a charge of +3. By these runs that charge is never stable, and in a larger cell the defect may not keep it.", "O₂ is taken as no richer than at 1000 K and 1 bar, and all else is at 0 K. With the Fermi level less than 1.11 eV above the valence-band top its energy is below zero, so it would form until it had pushed the Fermi level back.", "The charge +1 is stable by only 0.10 eV, which is within this method's error, so it may not be stable at all. Only the nearest neighbours are listed, so longer bonds may be left out. HSE06 often makes so wide a gap too narrow, by a few tenths of an eV or, in the widest, by over 2 eV, so levels may lie further from one edge or both than is given, and one just inside the true gap may be missed. The edges' error also passes into the formation energies of charged states, and of those with a shallow or localised carrier."]}, "run_times": {"this_property": ["Our DFT code, HSE06 single point with band energies (10 atoms, 4×4×4 k-mesh, bands at 2 k-points): 12 s on 16 vCPUs (AMD EPYC).", "Our DFT code, r²SCAN single point with band energies (10 atoms, 6×6×6 k-mesh, bands at 4 k-points): 12 s on 4 vCPUs (Intel Xeon Platinum 8259CL).", "Our DFT code, r²SCAN DFPT Γ-point phonons, permittivity and Born charges with their ground state (10 atoms, 5×5×5 k-mesh, further k-points of its own for the field's response): 45 s on 4 vCPUs (AMD EPYC 9R45).", "pydefect, finite-size charge corrections, 36 runs: 2 to 4 s each on 4 vCPUs, summing to 90 s.", "Our DFT code, r²SCAN single point, 6 runs (60 atoms, 1 k-point): from 25 s to 2.1 min (spin-polarised, charged cell) on 4 vCPUs (Intel Xeon), summing to 6.8 min.", "Its runs, timed or not, include those on the perfect crystal, and any on an element, but not those behind its hull of competing phases."]}}